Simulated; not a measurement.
{"formula": "Y3Mg3Pt2Cu", "space_group": "P-62m", "property": "phonon-limited electrical resistivity", "method": {"name": "Harmonic phonons and their coupling to the electrons by linear response in PBEsol, with spin–orbit coupling, and then the Boltzmann equation, whose result our own script scales to the converged plasma energy", "program": "dft", "known_error": "In our tests on 16 heavy metals it gave 0.6 to 1.3 times the measured resistivities, and typically 0.85 times."}, "notes": ["The mesh of phonons stands for a supercell 12 Å wide. The electrons' smearing of 0.4 eV, with which the phonons were calculated, can hide a weak charge-density wave. For the sums over the Fermi surface, the phonons and their coupling were interpolated onto a much denser mesh.", "The resistivity that is given without an axis is the inverse of the conductivity's mean over directions, the mean free path is a mean too, and the plasma energy a root mean square.", "In our tests on 19 superconductors, which were without spin–orbit coupling, λ in PBEsol missed the value inferred from experiment by a factor of 1.4 on average.", "It's in PBEsol since we don't run r²SCAN's linear response with spin–orbit coupling."], "caution": "Some of these results are doubtful; see the notes after them.", "structure": {"cell": {"a": 7.457, "c": 3.956}, "sites": [["Y", "3f", 0.4161, 0, 0], ["Mg", "3g", 0.7569, 0, 0.5], ["Pt", "2d", "1/3", "2/3", 0.5], ["Cu", "1a", 0, 0, 0]], "relaxed_in": "r²SCAN", "starting_structure": "a calculated one from the Open Quantum Materials Database"}, "values": {"resistivity_300K_microohm_cm": 44, "resistivity_by_axis_300K_microohm_cm": {"a": 76, "c": 24}, "resistivity_rise_300K_percent_per_K": 0.35, "resistivity_77K_microohm_cm": 8.2, "resistivity_of_8nm_wire_along_best_of_three_axes_300K_microohm_cm": 29, "current_weighted_mean_free_path_300K_nm": 4.6, "drude_lifetime_300K_fs": 9.7, "electronic_thermal_conductivity_by_wiedemann_franz_300K_W_per_m_K": 17, "plasma_energy_eV": 3.4, "plasma_energy_by_axis_eV": {"a": 2.6, "c": 4.6}, "root_mean_square_fermi_speed_1e6_m_per_s": 0.34, "states_of_both_spins_at_fermi_level_per_eV_per_atom": 0.76, "electron_phonon_coupling_lambda": 0.42, "transport_electron_phonon_coupling": 0.43, "phonon_energy_below_which_half_of_the_transport_coupling_lies_meV": 13, "phonon_energy_below_which_half_of_the_resistivity_at_77K_lies_meV": 11}, "ground_state": {"method": "r²SCAN", "program": "dft", "energy_above_hull_meV_per_atom": 0, "magnetic_order": "none"}, "notes_on_the_results": {"notes": ["The values aren't for the structure given, but for the one to which it relaxes again in PBEsol without spin–orbit coupling, where its volume is 2.6% smaller.", "In μΩ cm, the resistivity is 1207 times the transport coupling, λ_tr, over the square of the plasma energy in eV, times 0.97 for how fully 300 K excites the phonons, and times 1.01 for the rest: the current favours the states that scatter least, and the bands change within kT of the Fermi level. The rise with temperature and the value at 77 K are by Ziman's formula, which at 77 K lay 10 to 80% above the full Boltzmann equation in our tests.", "The wire is a square one along c, the best of three directions at right angles, whose walls scatter every electron diffusely. Wires in other directions may differ: in our two tests on cubic metals, they gave up to 7% more in NiAl, and about twice as much in ReO₃.", "The mean free path isn't scaled to the converged plasma energy, and its convergence with the mesh for the Fermi surface wasn't checked. With an eighth of the points on the mesh for the Fermi surface, the resistivity comes out within 1%, and the wire's differs by 1%. The full mesh's density of states is within 3% of the converged one. The phonons' own mesh wasn't refined. At q = (0, 0, 0.5) and q = (0.5, 0, 0.5) in the reciprocal axes of the cell that is given, where a distortion would double the primitive cell, the phonons are merely interpolated, so an instability there could be missed."]}, "run_times": {"this_property": ["PBEsol single point, 2 runs (9 atoms): 12 s (54 k-points) and 22 s (637 k-points) on 4 vCPUs (Intel Xeon).", "PBEsol relaxation (9 atoms, 250 k-points, 6 steps): 14 s on 4 vCPUs (Intel Xeon).", "PBEsol relaxation (9 atoms, 637 k-points, 5 steps): 21 s on 16 vCPUs (Intel Xeon).", "PBEsol+SOC DFPT electron–phonon coupling with its ground state, Boltzmann resistivity and Eliashberg equations (9 atoms, 324 k-points, 12-point q-mesh, 6,144-point fine k- and q-mesh): 29 min on 60 vCPUs (Intel Xeon).", "Together these used 30 vCPU-hours."]}}